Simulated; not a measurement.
{"material": "amorphous Ge₂₉As₂₂Sb₁₉Te₃₀", "nominal_atomic_percent": {"As": 22.0, "Ge": 29.0, "Sb": 19.0, "Te": 30.0}, "how_its_cells_were_made": "A learned potential (a NEP) cooled 6 melts of about 99 atoms (starting temperature 1200 K) at 0.7 K/ps, under 0.3 GPa, and another, PET-MAD, annealed them. VASP, in r²SCAN+rVV10 without spin, then relaxed each glass's atoms and volume at 0 K. The melts were cooled under a load, which was chosen to bring six trial glasses near their measured densities. So fast a quench leaves more disorder than a real glass has, and the composition may really crystallise or unmix.", "cells": 6, "density": {"method": "The volume that VASP's r²SCAN+rVV10 gave after the learned potential's quench.", "known_error": "It was about 4% under the measured density in 32 chalcogenide glasses and films.", "g_per_cm3": 5.54}, "thermal_conductivity": {"method": "Calculated by the harmonic theory of Allen and Feldman, in r²SCAN+rVV10 without spin, by our plane-wave PAW DFT code. That relaxed each cell's atoms again at its volume, to 0.003 eV/Å, and found its force constants by perturbation theory, at 300 eV and Γ. They were interpolated to 4×4×4 wavevectors. The long-ranged forces of the Born charges are left out in every cell, where the filled and empty levels at that k-point, which may be a defect's, lie within 0.5 eV, and the levels there are smeared by 0.05 eV. A mode's diffusivity sums its couplings to the others by the heat flux, and we gave that sum's delta function a Gaussian's standard deviation of 0.35 to 0.37 meV, which is four spacings of the lower half of the modes. The modes have Bose–Einstein statistics, and the structure is frozen at every temperature. Anharmonicity, the long free paths of sound waves, any electrons' heat and a film's interfaces are left out.", "known_error": "It usually reads low, and it failed its check on changes. For about 35 chalcogenide glasses and films at room temperature, it gave a median of about 0.75 of the measured value, and 0.6 to 1.15 for eight in ten. Most bulk selenides read about 0.7, as did Ge₂Sb₂Te₅, the best-measured film, while one laboratory's films and two Te-rich glasses mostly read high. It followed the changes among bulk Ge–Ga–Se glasses, but among like tellurides it did worse than assuming none. Other temperatures are unchecked, and many such glasses soften or crystallise below 600 K.", "numerical_tests": "In tests on about ten chalcogenide cells, another k-point moved the value at 300 K by up to 4%, and the recommended 500 eV by about 1% at most. Leaving out the Born charges' forces lowered it by 2 to 6%. VASP's force constants, with our own sum, gave 7% more in one cell. Twice the atoms moved GeSe₂'s by −1 ± 3%.", "cautions": ["Some of these results are doubtful; see the notes after them."], "at_300_k_w_per_m_k": 0.161, "its_standard_error_over_the_cells": 0.002, "by_cell_at_300_k_w_per_m_k": {"1": 0.153, "2": 0.164, "3": 0.158, "4": 0.167, "5": 0.164, "6": 0.162}, "thermal_diffusivity_at_300_k_mm2_per_s": 0.12, "by_temperature_w_per_m_k": {"100 K": 0.149, "150 K": 0.156, "200 K": 0.159, "250 K": 0.16, "300 K": 0.161, "400 K": 0.162, "500 K": 0.162, "600 K": 0.163}, "notes_on_the_results": {"cautions": ["In cell 6, some interpolated modes away from Γ are imaginary, and are left out."]}}, "minimum_thermal_conductivity": {"method": "Cahill and Pohl's formula, for comparison, with the speeds of sound from Voigt's averages of VASP's r²SCAN+rVV10 elastic constants. For those a learned potential proposed how the ions follow a strain.", "known_error": "It reads high. For about 35 chalcogenides, the value at 300 K was a median 1.3 times the measured one, and 1.1 to 2.1 for eight in ten. Such cells' Young's moduli average about 14% under the measured ones, so the speeds are probably a little low.", "longitudinal_and_transverse_speeds_km_per_s": [2.65, 1.49], "at_300_k_w_per_m_k": 0.32, "at_high_temperature_w_per_m_k": 0.33}, "thermodynamics": {"method": "Our harmonic sums over the same r²SCAN+rVV10 modes of our DFT code, at constant volume.", "known_error": "They weren't checked against measurements. They leave out anharmonicity, expansion, the glass transition and the configurational entropy.", "heat_capacity_j_per_g_k": {"100 K": 0.189, "150 K": 0.219, "200 K": 0.232, "250 K": 0.239, "300 K": 0.243, "400 K": 0.247, "500 K": 0.249, "600 K": 0.25}, "vibrational_entropy_at_300_k_j_per_k_and_mole_of_atoms": 43.5, "zero_point_energy_mev_per_atom": 23.0}, "vibrations": {"method": "Our sums over the same harmonic r²SCAN+rVV10 modes and Allen–Feldman diffusivities of our DFT code, with the cells pooled. A participation ratio is 1 where all atoms share a mode's energy equally.", "known_error": "They weren't checked against measurements. In four cells of various glasses, VASP's wavenumbers agreed within about 5 cm⁻¹ (root mean square). So small a cell describes the lowest band poorly, and overstates a localised mode's participation ratio.", "columns": ["per cent of the modes", "their mean diffusivity in mm²/s", "per cent of the conductivity at 300 K", "their mean participation ratio at Γ"], "by_wavenumber_per_cm": {"0 to 20": [1.7, 0.657, 9.5, 0.29], "20 to 40": [8.5, 0.313, 22.9, 0.4], "40 to 60": [13.2, 0.217, 24.7, 0.44], "60 to 80": [13.6, 0.168, 19.6, 0.47], "80 to 100": [9.8, 0.113, 9.4, 0.42], "100 to 120": [6.2, 0.068, 3.5, 0.27], "120 to 140": [5.7, 0.047, 2.2, 0.21], "140 to 160": [7.7, 0.04, 2.6, 0.2], "160 to 180": [7.2, 0.032, 1.9, 0.17], "180 to 200": [7.2, 0.024, 1.4, 0.15], "200 to 220": [7.0, 0.021, 1.2, 0.12], "220 to 240": [5.8, 0.014, 0.6, 0.1], "240 to 260": [4.3, 0.009, 0.3, 0.07], "260 to 280": [2.0, 0.004, 0.1, 0.05], "280 to 300": [0.1, 0.0, 0.0, 0.03], "300 to 320": [0.1, 0.0, 0.0, 0.03]}}, "run_times": ["r²SCAN+rVV10 relaxation, perturbation theory and Allen–Feldman sums in our DFT code, 6 runs (97 to 101 atoms): 861 to 1,119 s each on 16 vCPUs (AMD EPYC)."]}